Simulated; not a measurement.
{"formula": "Ag5CuF8", "space_group": "I-4", "property": "a calculation that gave no result", "of": {"calculation": "magnetocrystalline anisotropy", "settings": {"functional": "r2SCAN", "self-consistent": false}}, "method": {"name": "magnetocrystalline anisotropy, for the crystal as relaxed in r²SCAN+U (U = 3 eV on Cu)", "program": "dft"}, "notes": ["The remaining notes are on the crystal's structure and ground state.", "r²SCAN+U can choose the wrong magnetic order, or give one to a crystal that really has none.", "Where Cu is beyond divalent, the gap and the moments can be false: r²SCAN with a U gave both to LaCuO₃, whose films are paramagnetic metals (Wang et al., arXiv:2504.07369, 2025)."], "caution": "The crystal's structure or ground state is in some doubt; see the notes after the results.", "structure": {"cell": {"a": 6.764, "c": 7.993}, "sites": [["Ag", "2a", 0, 0, 0], ["Ag", "8g", 0.0816, 0.2416, 0.6215], ["Cu", "2c", 0, 0.5, 0.25], ["F", "8g", 0.0502, 0.2249, 0.2853], ["F", "8g", 0.066, 0.3064, 0.9512]], "relaxed_in": "r²SCAN+U (U = 3 eV on Cu)", "starting_structure": "a calculated one from the Alexandria database"}, "ground_state": {"method": "r²SCAN+U", "program": "dft", "energy_above_hull_meV_per_atom": 15, "magnetic_order": "ferromagnetic", "kind_of_order_is_decided_in_this_method": false}, "notes_on_the_results": {"notes": ["The anisotropy is not settled, since spin–orbit coupling cants the spins or mixes the levels too strongly for second variation to hold. Second variation gives K = 2.67 MJ/m³, which isn't given as a value. Spin–orbit coupling is added to the collinear state by second variation. In r²SCAN the spin moments within atomic spheres are Ag1 0.46, Ag2 0.05, Cu 0.74, F1 0.06, F2 0.09 μB. This calculation leaves out the U, so its moments and gap differ from the ground state's. The net spin moment gives μ₀M = 0.13 T. The magnetic atoms are taken to be those of Ag1 and Cu. Without spin–orbit coupling, and on a rough k-mesh, the gap is about 0.4 eV. The finest k-mesh has 864 points, with 107 empty bands and a smearing of 0.05 eV.", "The remaining notes are on the crystal's structure and ground state.", "The magnetic order is undecided, since the lowest states are too close to rank with confidence.", "The gap depends on the order: in r²SCAN+U and on the same k-points, another state, with opposed spins and no net moment, has a gap that is 0.12 eV wider.", "The crystal has moments on Ag, which has no U, and in our tests on such compounds the gap in r²SCAN+U was typically a third of HSE06's."]}, "run_times": {"this_calculation": ["r²SCAN single point with force-theorem magnetic anisotropy, 2 runs (14 atoms, 108 k-points, spin-polarised): 41 s and 1.9 min (864-point k-mesh for the non-self-consistent bands) on 16 vCPUs (AMD EPYC).", "pymatgen, Ewald sums of magnetic dipoles: 1 s on 4 vCPUs (Intel Xeon).", "Together these used 42 vCPU-minutes."]}}